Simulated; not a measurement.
{"material": "amorphous C₈₂Si₁₈ at 2.842 g/cm³", "family": "covalent amorphous films", "design": {"base": "C", "second": "Si", "second_percent": 18, "third": null, "third_percent": 0, "fourth": null, "fourth_percent": 0, "packing": 95}, "nominal_atomic_percent": {"C": 82.0, "Si": 18.0}, "method": "One cell of this glass, which learned potentials quenched from the melt and DFT then relaxed. One cell's values scatter about the glass's. Springs hindered gas molecules from forming while it was hot, and where there is Si they also hinder any O from bonding to C or H. The density is an input. So fast a quench leaves far more dangling bonds than a real film has, and the composition may really crystallise or unmix. VASP then calculated the cells in r²SCAN+rVV10 at one k-point, without spin. A cell counts as relaxed if no force is over 0.15 eV/Å. A learned potential proposes how the ions follow a strain or a field, and directions in which it slides are pinned. That can leave one cell's modulus a fifth too high. The moduli are Voigt's averages, an upper bound. Neighbours are counted within 0.4 Å of the sum of their covalent radii but not across four-membered rings, and their means are over the atoms other than hydrogen. The mean bond length averages each kind of bond's median, and leaves out bonds to hydrogen. The formation energy is from the elements' crystals and molecules, whose runs had their own cutoff and k-meshes, with no correction. The electrons' responses are plain r²SCAN's. The spectrum is of independent electrons on a finer mesh, with the empty bands raised by HSE06's shift. The index is at 633 nm, from ε∞ in a finite field, with that spectrum's dispersion. A defect's absorption can pull a cell's index below √ε∞.", "check_against_measurements": {"summary": "Against measurements on deposited films, at their measured densities, this method's mean error, and its root-mean-square error in a change, were: Young's modulus 15% high and 31% (9 cases, and 4 with no value); index 31% high and 76% (10 cases, and 7 with no value); dielectric constant κ 4% low and 23% (13 cases, and 1 with no value). Over amorphous materials of all sorts, they were 1% high and 2% for 50 bond lengths, and 1% high and 13% for 53 coordination numbers. The index did no better than predicting no change. No formation energy or thermal conductivity was compared.", "properties": {"Young's modulus": {"bar": "missed, with an error in a change of 31%, against a bar of 22% and 143% for predicting no change", "least_change_taken_as_resolved": "37%"}, "dielectric constant κ": {"bar": "missed, with an error in a change of 23%, against a bar of 15% and 40% for predicting no change", "least_change_taken_as_resolved": "27%"}, "mean bond length": {"bar": "missed, with an error in a change of 2.7% among films, against a bar of 2% and 22% for predicting no change", "least_change_taken_as_resolved": "4%"}, "mean coordination number": {"bar": "missed, with an error in a change of 13% (15% among films), against a bar of 10% and 69% for predicting no change", "least_change_taken_as_resolved": "17%"}}, "failed": {"refractive index": "an error in a change of 76%, against a bar of 3.5% and 18% for predicting no change"}}, "atoms_in_the_cell": {"C": 82, "Si": 18}, "density_g_per_cm3": 2.842, "youngs_modulus_gpa": 346.083, "mean_coordination": 3.6, "mean_bond_length_angstrom": 1.676, "formation_energy_ev_per_atom": 0.579, "pressure_gpa": 4.825, "bulk_modulus_gpa": 225.234, "shear_modulus_gpa": 139.111, "failures": [], "structure_from_the_learned_potential": {"cubic_cell_side_angstrom": 9.549, "positions_angstrom": {"C": [[0.526, 6.607, 7.346], [8.566, 2.925, 9.236], [0.343, 5.065, 9.193], [9.141, 2.193, 2.574], [3.928, 4.212, 3.904], [1.656, 8.834, 1.488], [8.308, 4.989, 3.156], [0.802, 6.508, 8.827], [8.081, 2.176, 7.751], [3.68, 2.454, 5.577], [3.332, 2.939, 4.325], [7.564, 5.111, 8.196], [5.897, 7.406, 5.582], [9.497, 7.668, 9.515], [1.478, 6.192, 6.418], [5.71, 8.233, 3.372], [2.534, 1.669, 8.908], [3.774, 5.409, 6.131], [7.281, 6.999, 1.111], [7.906, 4.292, 2.01], [4.156, 9.167, 1.549], [1.957, 2.389, 2.25], [5.124, 5.25, 8.168], [6.039, 7.827, 0.914], [5.411, 7.63, 9.123], [1.25, 4.115, 0.143], [4.298, 6.595, 2.384], [2.56, 4.282, 0.566], [2.843, 6.134, 6.857], [8.304, 6.626, 5.663], [8.669, 4.477, 8.958], [5.448, 3.026, 2.519], [6.247, 4.642, 8.926], [4.055, 8.777, 5.494], [7.52, 2.281, 0.633], [1.371, 1.783, 5.89], [2.701, 8.072, 8.517], [6.964, 1.044, 7.65], [4.915, 9.227, 6.604], [9.384, 1.765, 3.921], [2.705, 8.744, 5.461], [8.686, 7.075, 7.081], [4.848, 7.82, 4.589], [6.513, 7.915, 8.059], [7.681, 6.721, 8.184], [0.443, 8.492, 1.112], [7.25, 9.317, 8.448], [5.186, 5.434, 2.214], [3.258, 6.71, 8.1], [7.092, 7.105, 4.922], [0.488, 2.733, 0.234], [7.823, 2.757, 2.06], [3.055, 1.105, 7.614], [5.035, 7.934, 2.028], [7.958, 4.422, 4.404], [8.181, 7.134, 9.538], [7.633, 3.121, 6.753], [8.109, 5.143, 5.648], [4.871, 2.249, 1.446], [2.153, 2.445, 3.647], [2.756, 9.02, 2.199], [4.595, 6.436, 8.613], [2.214, 6.842, 9.198], [7.19, 3.234, 4.374], [3.49, 5.403, 4.643], [6.696, 2.58, 3.123], [0.658, 2.362, 1.719], [5.811, 8.089, 6.773], [1.091, 2.013, 4.505], [4.767, 4.727, 6.894], [5.214, 0.781, 1.671], [5.55, 1.746, 7.911], [6.883, 2.614, 5.612], [1.194, 1.85, 8.824], [7.8, 4.508, 6.831], [7.882, 7.305, 2.462], [8.911, 6.367, 2.986], [4.488, 0.606, 7.778], [4.841, 4.281, 2.898], [3.828, 6.778, 3.896], [6.923, 7.442, 3.569], [2.699, 1.824, 6.348]], "Si": [[1.543, 5.09, 4.85], [3.174, 2.592, 0.889], [5.202, 2.982, 6.469], [4.12, 8.977, 9.222], [1.141, 6.074, 2.758], [6.921, 0.251, 0.729], [6.618, 0.73, 5.741], [2.867, 5.998, 1.183], [6.134, 0.613, 3.378], [0.092, 7.332, 4.516], [2.369, 7.996, 3.789], [8.534, 9.07, 2.215], [6.625, 5.26, 1.111], [8.587, 0.154, 4.455], [0.243, 1.4, 7.299], [5.938, 2.798, 9.43], [9.022, 8.801, 7.908], [1.995, 9.084, 7.142]]}}, "structure_relaxed_by_dft": {"cubic_cell_side_angstrom": 9.549, "positions_angstrom": {"C": [[0.528, 6.604, 7.339], [8.555, 2.929, 9.226], [0.336, 5.085, 9.203], [9.113, 2.122, 2.554], [3.942, 4.198, 3.888], [1.626, 8.831, 1.528], [8.334, 4.978, 3.145], [0.791, 6.516, 8.83], [8.052, 2.205, 7.797], [3.649, 2.464, 5.578], [3.324, 2.93, 4.296], [7.561, 5.14, 8.191], [5.927, 7.434, 5.569], [9.496, 7.708, 9.496], [1.482, 6.175, 6.421], [5.729, 8.227, 3.347], [2.523, 1.696, 8.895], [3.796, 5.404, 6.143], [7.307, 7.044, 1.101], [7.94, 4.268, 2.014], [4.147, 9.146, 1.556], [1.942, 2.321, 2.229], [5.121, 5.246, 8.2], [6.039, 7.818, 0.902], [5.411, 7.634, 9.103], [1.235, 4.128, 0.152], [4.303, 6.584, 2.386], [2.533, 4.304, 0.571], [2.838, 6.108, 6.873], [8.331, 6.626, 5.648], [8.663, 4.492, 8.958], [5.421, 3.0, 2.56], [6.265, 4.676, 8.927], [4.083, 8.805, 5.467], [7.495, 2.282, 0.645], [1.353, 1.759, 5.878], [2.695, 8.075, 8.515], [6.948, 1.079, 7.689], [4.952, 9.298, 6.57], [9.405, 1.636, 3.891], [2.737, 8.755, 5.459], [8.691, 7.1, 7.058], [4.87, 7.835, 4.567], [6.505, 7.934, 8.048], [7.672, 6.752, 8.171], [0.418, 8.621, 1.06], [7.217, 9.33, 8.458], [5.199, 5.422, 2.177], [3.262, 6.717, 8.11], [7.117, 7.098, 4.89], [0.473, 2.741, 0.232], [7.806, 2.752, 2.065], [3.045, 1.114, 7.607], [5.035, 7.908, 2.019], [8.015, 4.404, 4.405], [8.184, 7.155, 9.525], [7.663, 3.132, 6.786], [8.148, 5.144, 5.649], [4.849, 2.214, 1.507], [2.168, 2.371, 3.619], [2.749, 8.933, 2.216], [4.591, 6.44, 8.633], [2.189, 6.871, 9.211], [7.176, 3.265, 4.396], [3.532, 5.39, 4.665], [6.677, 2.582, 3.149], [0.637, 2.322, 1.708], [5.84, 8.118, 6.755], [1.112, 1.912, 4.474], [4.774, 4.716, 6.928], [5.199, 0.762, 1.696], [5.529, 1.761, 7.925], [6.896, 2.648, 5.639], [1.186, 1.856, 8.837], [7.822, 4.525, 6.834], [7.931, 7.337, 2.446], [8.932, 6.357, 2.975], [4.477, 0.622, 7.774], [4.835, 4.285, 2.852], [3.864, 6.758, 3.911], [6.953, 7.442, 3.547], [2.683, 1.856, 6.352]], "Si": [[1.574, 4.999, 4.894], [3.157, 2.601, 0.894], [5.179, 2.991, 6.472], [4.123, 8.972, 9.214], [1.163, 6.012, 2.821], [6.888, 0.261, 0.73], [6.564, 0.761, 5.778], [2.849, 6.023, 1.201], [6.155, 0.591, 3.38], [0.07, 7.389, 4.473], [2.391, 7.962, 3.833], [8.523, 9.14, 2.19], [6.652, 5.283, 1.12], [8.541, 0.099, 4.504], [0.254, 1.327, 7.302], [5.918, 2.84, 9.425], [8.971, 8.815, 7.896], [2.011, 9.102, 7.12]]}}, "run_times": ["melt and quenches on learned NEPs in LAMMPS, and an anneal on PET-MAD-S 1.6, 6 runs (100 atoms): 5,479 to 6,831 s each on 4 vCPUs (AMD EPYC).", "r²SCAN+rVV10 relaxation in VASP, 3 runs (100 atoms): 264 to 340 s each on 16 vCPUs (AMD EPYC, Intel Xeon).", "a step, with no result, 2 runs: 1,531 to 3,329 s each on 16 vCPUs (AMD EPYC, Intel Xeon).", "r²SCAN+rVV10 elastic constants in VASP, 3 runs (100 atoms): 440 to 724 s each on 16 vCPUs (AMD EPYC, Intel Xeon).", "HSE06 levels in VASP, 2 runs (100 atoms): 44 to 75 s each on 16 vCPUs (Intel Xeon).", "r²SCAN optical spectrum in VASP, 2 runs (100 atoms): 287 to 314 s each on 16 vCPUs (AMD EPYC)."]}